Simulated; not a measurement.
{"formula": "La6SbSe5", "space_group": "C2/m", "property": "optical response and colour of a metal", "method": {"name": "r²SCAN+rVV10", "program": "dft", "known_error": "In our tests on 21 metals, its reflectance near 633 nm missed the measured one by 4 percentage points in the median, but by 19 to 28 in copper, TiN and AuAl₂, and in an earlier test by 38 in VN."}, "notes": ["The spectrum is that of independent particles, without local fields or spin–orbit coupling. The free electrons' damping isn't calculated, but taken as 0.1 eV. The transitions between bands are smeared by 0.1 eV, and their lifetimes, which would smooth peaks and dips, are left out.", "A reflectance is a flat surface's at normal incidence, and the colour is that of its mirror reflection in daylight. They and ε are means over polarisations. The film is free-standing and has that mean ε, and the sunlight is AM1.5G. The sphere is far smaller than the wavelength, and a value for a range is a mean over photon energy. The dip is the lowest clear local minimum from 390 to 750 nm, and its place is only rough.", "r²SCAN+rVV10 misplaces the f levels of La, so the transitions from or to them are unreliable.", "The lowest plasmon is taken as the first energy at which ε₁ rises through zero with an ε₂ under 2, or under 5 if that zero is sharp. The strongest peak of energy loss can lie far higher. Over 8 eV ε₁ often grazes zero, so the plasmon can be many eV wide, and another zero could have counted. Its energy hasn't been tested against measurement."], "values": {"unscreened_plasma_energy_of_free_electrons_eV": 4.08, "least_unscreened_plasma_energy_over_polarisations_eV": 3.9, "polarisation_of_plasmon_and_onset": "none, as they are those of the mean ε", "lowest_plasmon_eV": 11.33, "interband_onset_eV": null, "reflectance_percent": {"450 nm": 23, "550 nm": 19, "633 nm": 13, "650 nm": 14}, "permittivity_at_633_nm": {"ε1": 1.5, "ε2": 2.4}, "dip_in_reflectance": {"wavelength_nm": 620, "reflectance_percent": 13}, "interband_ε2": {"0.5 eV": 19, "0.75 eV": 5.7, "1 eV": 2.9, "1.25 eV": 1.9, "1.5 eV": 2.0, "2 eV": 2.2, "3 eV": 3.2, "5 eV": 6.7}, "colour_CIELAB": {"L*": 50, "a*": -9, "b*": -8, "C*": 12}, "sunlight_absorbed_by_an_opaque_piece_percent": 51, "daylight_through_a_10_nm_film_percent": 69, "width_of_hyperbolic_range_eV": 0.0, "absorption_of_a_small_sphere_in_water_um2_per_um3": {"400 to 700 nm": 18, "700 to 1350 nm": 27}, "mean_interband_ε2_from_800_to_2500_nm": 4.6}, "structure": {"cell": {"a": 7.55, "b": 13.058, "c": 7.543, "beta": 109.47}, "sites": [["La", "4i", 0.2562, 0, 0.7451], ["La", "8j", 0.2438, 0.3296, 0.7428], ["Sb", "2a", 0, 0, 0], ["Se", "2d", 0, 0.5, 0.5], ["Se", "4g", 0, 0.3327, 0], ["Se", "4h", 0, 0.163, 0.5]], "relaxed_in": "r²SCAN+rVV10", "starting_structure": "a calculated one from the Alexandria database"}, "ground_state": {"method": "r²SCAN+rVV10", "program": "dft", "energy_above_hull_meV_per_atom": 6, "magnetic_order": "none"}, "notes_on_the_results": {"notes": ["The free electrons' plasma energy is 4.08 eV (4.2 nearly perpendicular to the bc plane, 4.2 along b and 3.9 at 7° from c). The mean ε₁ first rises through zero at 1.81 eV, but with an ε₂ of 2.2 that is too damped to count as a plasmon. With such a loss a zero counts only if its width is under a fifth of its energy, and this one's width is 0.38 eV. The lowest zero that is sharp, or has little loss, is the plasmon at 11.33 eV.", "Up to 8 eV, the mean ε₂ of the transitions between bands has local peaks of 4.8 at 2.6 eV, 6.3 at 3.9 eV, 9.2 at 5.3 eV and 7.6 at 7.5 eV. It is already over 1 at 0.3 eV, the lowest energy that is looked at, so no onset is given. A clear window, in which it stays under 1 just above the plasmon, is looked for only where the plasmon lies under 5 eV.", "Between 0.5 and 5 eV, a small sphere of it in water absorbs with its most prominent peak at 1.53 eV, where its cross-section for each volume is 66 μm² per μm³ and ε is −3.4 + 2.4i. The sphere's plasmon needs ε₁ near −3.5 and a small ε₂.", "From 7.28 eV to 7.37 eV, ε₁ is negative for one polarisation and positive for another. But to count as hyperbolic it has to be larger in size than ε₂ in both, and no such range is 0.05 eV wide. Within that stretch it comes nearest at 7.34 eV, where ε is −0.15 + 7.0i at 34° from c and 0.19 + 7.5i along b."]}, "run_times": {"this_property": ["r²SCAN+rVV10 single point with independent-particle optics (12 atoms, 192 k-points, 96-point k-mesh for the optics, 251 bands, k·p interpolation between the k-points): 72 s on 16 vCPUs (AMD EPYC)."]}}